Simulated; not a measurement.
{"formula": "CoPtZn2", "space_group": "Fm-3m", "property": "relaxed structure and formation energy", "method": {"name": "r²SCAN", "program": "our DFT code", "known_error": "On magnetic metals in our tests, it missed measured formation enthalpies by 0.08 eV per atom and volumes by 2% on average. Its competing phases and elements may have used any of our builds. Put on one zero, their energies agreed within 0.13 meV per atom in nine of ten, but about one magnetic run in fifty ended in another state."}, "notes": ["A learned potential took the relaxation's first steps, and DFT finished it. No distortion of lower symmetry was looked for, except any that an order of spins or orbitals brings, so the crystal may be unstable against one.", "The values with spin–orbit coupling rest on a further run, with no atom moved and the spins started along c. All the others leave it out. In our tests on six compounds, our DFT code and VASP differed by 0.01 eV per atom on average in the coupling's effect on the formation energy.", "The hull is built from a list of measured and predicted phases of these elements, in the same method. Most of those were relaxed by a learned potential and then loosely by DFT, which in a few left the potential's cell as it was.", "In our tests the cohesive energies of 22 transition metals missed by 0.4 eV per atom on average, and a compound carries its elements' errors in proportion.", "The states at the Fermi level are averaged over about 0.1 eV.", "The formation energy is relative to ferromagnetic fcc Co (lower in r²SCAN than its usual form), fcc Pt and hcp Zn.", "Our list of phases has no other structure of this formula, so none was compared.", "r²SCAN puts the magnetic metals Cr, Fe and Co too low in energy beside many of their compounds, so one that has been made can seem unstable, most of all where that element is among its competing phases. In our tests, the formation energies of CoSb, Co₂P, Zr₂Co, HfCo₂, FeGe, FeSi and Cr₃Si lay about 0.1 to 0.2 eV per atom above measured ones, but those of Pt's alloys with Cr or Fe (CrPt₃, FePt, FePt₃ and Fe₃Pt) lay about as far below.", "r²SCAN can give a metal moments that are too large, or that the real one lacks, and can choose the wrong order."], "structure": {"cell": {"a": 5.967}, "sites": [["Co", "4a", 0, 0, 0], ["Pt", "4b", 0.5, 0.5, 0.5], ["Zn", "8c", 0.25, 0.25, 0.25]], "relaxed_in": "r²SCAN", "before_relaxation": {"source": "a calculated one from the Open Quantum Materials Database", "space_group": "Fm-3m", "cell": {"a": 5.962}, "sites": [["Co", "4a", 0, 0, 0], ["Pt", "4b", 0.5, 0.5, 0.5], ["Zn", "8c", 0.25, 0.25, 0.25]]}}, "values": {"formation_energy_eV_per_atom": -0.323, "energy_above_hull_meV_per_atom": 61, "cohesive_energy_eV_per_atom": 3.66, "band_gap_eV": 0.0, "states_at_fermi_level_per_eV_per_atom": 0.27, "unenhanced_sommerfeld_coefficient_mJ_per_K2_per_mol_of_atoms": 0.63, "density_g_per_cm3": 12.03, "volume_Å3_per_atom": 13.28, "magnetic_order": "antiferromagnetic", "kind_of_order_is_decided_in_this_method": true, "net_moment_μB_per_formula_unit": 0.0, "formation_energy_with_spin_orbit_eV_per_atom": -0.308, "band_gap_with_spin_orbit_eV": 0.0, "states_at_fermi_level_with_spin_orbit_per_eV_per_atom": 0.27, "dimensions_of_bonding": 3, "is_polar": false, "nearest_neighbours_Å": {"Co–Zn": 2.58, "Pt–Zn": 2.58}, "neighbours": {"Co": "8 Zn at 2.58 Å and 6 Pt at 2.98 Å", "Pt": "8 Zn at 2.58 Å and 6 Co at 2.98 Å", "Zn": "4 Co at 2.58 Å, 4 Pt at 2.58 Å and 6 Zn at 2.98 Å"}, "lowest_mixture_of_other_formulas": [{"formula": "PtZn2", "space_group": "Cmcm", "share_of_atoms": 0.75, "formation_energy_eV_per_atom": -0.512, "structure_is_from": "Alexandria"}, {"formula": "Co", "share_of_atoms": 0.25}], "energy_above_that_mixture_meV_per_atom": 61}, "notes_on_the_results": {"notes": ["The relaxed crystal is itself among the listed phases, one built by analogy with a form of RhPtZn₂."]}, "run_times": {"relaxation_and_ground_state": ["The learned potential PET-OMat, first guess at the structure, which DFT may not use (4 atoms): 8 s on 4 vCPUs (AMD EPYC).", "Our DFT code, r²SCAN single point, 8 runs: from 3 s (4 atoms, 6×6×6 k-mesh, spin-polarised) to 38 s (16 atoms, 216 k-points, spin-polarised, light settings) on 4 vCPUs, summing to 98 s.", "Our DFT code, r²SCAN relaxation (4 atoms, 9×9×9 k-mesh, spin-polarised, 4 steps): 11 s on 4 vCPUs (Intel Xeon).", "Our DFT code, r²SCAN relaxation, 2 runs (spin-polarised, 5 steps): 10 s (4 atoms, 16×16×16 k-mesh) and 20 s (8 atoms, 864 k-points) on 16 vCPUs (AMD EPYC).", "Our DFT code, r²SCAN single point with band energies (8 atoms, 864 k-points, bands at 213 k-points, spin-polarised): 22 s on 16 vCPUs (AMD EPYC).", "Our DFT code, r²SCAN single point with density of states (8 atoms, 196 k-points, 1,568-point k-mesh for the density of states, spin-polarised): 11 s on 16 vCPUs (AMD EPYC).", "Our DFT code, r²SCAN+SOC single point with density of states (8 atoms, 196 k-points, 1,568-point k-mesh for the density of states): 46 s on 16 vCPUs (AMD EPYC).", "Together these used 37 vCPU-minutes."]}}